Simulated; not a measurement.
{"title": "Electromigration barriers: the Al vacancy on CuAl2(101)", "crystal": {"formula": "CuAl2", "structure": "θ phase", "space group": "I4/mcm (140)", "r²SCAN conventional cell's edges in Å, and its angles": [6.002, 6.002, 4.799, 90.0, 90.0, 90.0]}, "face": "A bare cut whose top atoms have shifted to the lowest form that was found within its own cell, 0.03 J/m² under the relaxed ideal cut in r²SCAN. The learned potentials PET-MAD and PET-OMat proposed such forms, and DFT relaxed their lowest few. There was no search for a wider reconstruction or for segregation. It has Al and Cu outermost. The face was chosen before that search, among relaxed ideal cuts. Of this plane's 3 cuts this was the lowest in r²SCAN, at the exact composition. Those cuts are all between whole layers. A face with only part of its top layer wasn't among them, and can be lower.", "method": "Plane-wave PAW DFT, in a periodic slab of 96 atoms, 8.5 Å thick, with its lowest layers held, about 15 Å of vacuum and a dipole correction, at the perfect crystal's lattice at 0 K, with no spin–orbit coupling or zero-point energy. The learned potential PET-MAD proposed the starting structures, and gives none of the values. Structures and vibrations are r²SCAN's, without spin, with 0.25 eV of Gaussian smearing and k-points about 0.21 Å⁻¹ apart. Energies are single points on an interpolated mesh that is twice as fine, extrapolated from 0.15 eV of smearing to none, each with a search for lower electronic and magnetic states at 0.26 Å⁻¹. PBEsol and RPBE take those structures, scaled to their own volumes of the crystal. The smooth cutoff's middle is 450 eV in r²SCAN and 360 eV in the others. The vibrations of form 2, form 4, form 3, form 5 and the saddle of hop 1 were run separately, in 30 minutes on an H100, and aren't among its listed runs.", "lab_check": "This method missed its lab check. The main method differed from 11 measured barriers of a metal's own adatom, on faces of Al, Cu, Ir, Rh and W, by 22% on average (9 too high), and gave no value for 1 more. Our limit for passing is 20%. Vacancies, formation energies and compounds' faces are unchecked.", "our_tests": "In r²SCAN, on pure metals, larger slabs moved 47 defects' easiest barriers on average by 5% of their mean size (0.29 eV at most, and 8 by over 10%), their formation energies by 10% (0.22 eV, and 22), and 39 activation energies by 4% (0.28 eV, and 7). Denser k-points moved barriers and activation energies by under 1% on average, and δD's prefactor by up to twofold. Compounds' faces weren't tested so. A search can miss a lower form or route. ", "about": "As this defect travels it carries 1 Al atom the other way. A migration barrier is the highest saddle of the lowest route found on which the defect advances without end, over the lowest form that has the same atoms, which needn't lie on that route. How much it carries depends on its number too, so the activation energy adds its formation energy, with atoms taken from or given to the bulk. That is an effective energy at 300 °C, with the chemical potentials that the bulk's single defects set at the exact composition. δD is its number per area in equilibrium, with its vibrations' entropy, times its diffusion coefficient and an atom's volume, on a terrace with no steps or thermal expansion. Neither δD nor the activation energy is given where it forms for under 0.15 eV in this slab, since a face with so cheap a defect wouldn't stay in this form. Rates are from classical harmonic transition-state theory, with the forms in equilibrium with each other, and are poor for barriers under about 0.15 eV. All methods use r²SCAN's vibrations of all the free atoms, in which any mode under 0.8 THz counts as that, but for a saddle's unstable one. Diffusion is that of a walk on the listed hops. A hop with no prefactor of its own takes that of r²SCAN's limiting one, and a form with no vibrations of its own takes the entropy of r²SCAN's lowest. The walk's count of parallel paths can be threefold off. The temperatures stand for a working chip, an accelerated test and the hottest step in making its wiring, at zero pressure. The current's force isn't calculated here. Lengths are in Å, volumes in Å³, charges in e and moments in μB. Bader charges are rough, and are left out where the program found their basins unstable. In r²SCAN the Al vacancy on (101) rests at 0 K as Al vacancy, Al on Cu's site and Cu on Al's site, which is 0.23 eV lower, and its barrier counts from there.", "search": {"about": "The potential tried hops of near atoms of either element into an empty site, and of two in a chain where one alone fell back. The defect had to stay within about 5 Å across, with at most three further misplaced atoms or empty sites, and no deeper than 1.6 Å. It sought no saddle over 7 eV. r²SCAN screened the likely hops by single points, and refined the lowest routes by climbing-image elastic bands.", "on the potential": {"forms": 31, "elastic bands": 122}, "in r²SCAN": {"single points": 23, "relaxations": 8, "elastic bands": 3}}, "effective formation energy of its lowest form, eV": {"r²SCAN": 0.06, "PBEsol": 0.03, "RPBE": 0.01, "spread": "0.05 eV"}, "supercell": [[7.3883, -9.4601, 0.0], [7.2375, 9.4601, 0.0], [0.0, 0.0, 24.0]], "top layers of the clean face, in r²SCAN": {"Al": {"mean Bader charge": 0.83}, "Cu": {"mean Bader charge": -2.17}}, "forms, with energies over each method's lowest": [{"form": 1, "energy, eV": {"r²SCAN": 0.0, "PBEsol": 0.0, "RPBE": 0.0}, "in r²SCAN": {"parts": [{"part": "Al vacancy", "site's depth under the top": 0.0, "neighbours": {"Al": "1 at 2.14, 1 at 2.56, 1 at 2.58, 1 at 2.78, 1 at 3.12, 1 at 3.24, 1 at 3.27", "Cu": "1 at 2.78, 1 at 2.92"}, "neighbours in the perfect cell": {"Cu": "1 at 2.43, 1 at 2.60, 1 at 2.87", "Al": "1 at 2.69, 1 at 2.77, 1 at 2.85, 1 at 3.07, 1 at 3.10, 1 at 3.16"}}, {"part": "Al on Cu's site", "site's depth under the top": 0.4, "neighbours": {"Cu": "1 at 2.52, 1 at 2.63", "Al": "2 at 2.56, 1 at 2.78, 1 at 2.84, 1 at 2.89"}}, {"part": "Cu on Al's site", "site's depth under the top": 1.3, "neighbours": {"Cu": "1 at 2.45", "Al": "1 at 2.52, 1 at 2.57, 1 at 2.62, 1 at 2.65, 1 at 2.68, 3 at 2.71, 1 at 2.83, 1 at 3.03"}}], "the parts' distances from each other, from an antisite's lattice site": [2.43, 4.5, 2.36], "structure": {"elements, in order": "Al36Cu18Al29Cu12", "positions": [[9.3908, -6.6835, 6.5], [4.3601, 4.6179, 7.1804], [4.3601, 2.1927, 8.3741], [9.2307, -5.4262, 9.0546], [4.3648, 4.6215, 10.2482], [8.0543, -7.7274, 10.9287], [5.6967, -1.9535, 6.5], [8.0543, -0.1122, 7.1804], [8.0543, -2.5374, 8.3741], [5.5366, -0.6962, 9.0546], [8.059, -0.1086, 10.2482], [4.3602, -2.9974, 10.9287], [6.8778, 2.7766, 6.5], [9.2354, 4.6179, 7.1804], [9.2354, 2.1927, 8.3741], [6.7177, 4.0339, 9.0546], [9.2401, 4.6215, 10.2482], [5.5413, 1.7327, 10.9287], [8.0589, 7.5067, 6.5], [3.179, -0.1122, 7.1804], [3.179, -2.5374, 8.3741], [0.6613, -0.6962, 9.0546], [3.1837, -0.1086, 10.2482], [6.7224, 6.4628, 10.9287], [10.572, -1.9535, 6.5], [12.9296, -0.1122, 7.1804], [5.5412, 6.9228, 8.3741], [10.4119, -0.6962, 9.0546], [12.9343, -0.1086, 10.2482], [9.2355, -2.9974, 10.9287], [11.7531, 2.7766, 6.5], [6.8731, -4.8422, 7.1804], [6.8731, -7.2674, 8.3741], [4.3554, -5.4262, 9.0546], [6.8778, -4.8386, 10.2482], [10.4166, 1.7327, 10.9287], [0.7414, 0.579, 6.8402], [1.9225, 1.5015, 8.7143], [3.1036, 2.4239, 10.5885], [4.4356, -4.1511, 6.8402], [5.6167, -3.2286, 8.7143], [6.7978, -2.3062, 10.5885], [5.6167, 0.579, 6.8402], [6.7978, 1.5015, 8.7143], [7.9789, 2.4239, 10.5885], [6.7978, 5.3091, 6.8402], [7.9789, 6.2316, 8.7143], [1.9225, -2.3062, 10.5885], [9.3109, -4.1511, 6.8402], [10.492, -3.2286, 8.7143], [11.6731, -2.3062, 10.5885], [10.492, 0.579, 6.8402], [11.6731, 1.5015, 8.7143], [5.6166, -7.0362, 10.5885], [9.2737, -5.4446, 12.1818], [3.1459, 1.1396, 12.7527], [8.2173, -7.6136, 13.9554], [4.3905, -0.5449, 14.7714], [5.6096, -0.6955, 12.187], [6.9818, -3.673, 12.6178], [4.4792, -2.9974, 13.694], [7.9711, 2.3281, 15.0105], [8.0109, -5.0816, 14.8466], [6.7786, 4.0244, 12.163], [7.9915, 1.0764, 12.6305], [5.5586, 1.7047, 13.8032], [2.0142, -2.481, 15.0398], [9.3006, -0.6794, 14.7284], [0.7152, -0.6951, 12.1706], [9.2209, 5.8135, 12.6126], [6.7601, 6.452, 13.7589], [3.1804, 4.4135, 14.7394], [10.4998, 4.2299, 14.796], [10.4627, -0.7277, 12.1802], [11.6565, -3.6328, 12.613], [11.5679, -2.3939, 14.9223], [5.6065, -7.15, 15.0154], [5.7289, 4.2242, 14.8243], [4.4099, -5.4519, 12.1816], [12.9742, 1.0869, 12.6374], [10.4405, 1.6727, 13.7492], [6.9469, -2.4444, 14.9557], [14.1589, -0.446, 14.7879], [4.3341, 3.3896, 12.609], [9.3446, -3.146, 13.631], [8.0165, -1.3672, 12.5946], [6.9216, -0.0339, 14.6779], [9.1815, 3.3613, 12.6202], [8.1359, 4.7358, 14.6349], [3.1447, -1.3637, 12.5512], [1.9531, -0.1643, 14.4859], [12.8816, -1.3488, 12.5935], [11.7778, -0.0182, 14.6434], [6.8166, -6.1163, 12.6312], [5.6816, -4.7588, 14.6136]]}}}, {"form": 2, "energy, eV": {"r²SCAN": 0.08, "PBEsol": 0.04, "RPBE": 0.1}, "in r²SCAN": {"parts": [{"part": "Cu vacancy", "site's depth under the top": 0.4}, {"part": "Cu on Al's site", "site's depth under the top": 1.3}], "the parts' distances from each other, from an antisite's lattice site": [4.0], "its vibrations' entropy over form 1's, in k": 1.5, "its share of these defects at 300 °C": 0.39}}, {"form": 3, "energy, eV": {"r²SCAN": 0.14, "PBEsol": 0.1, "RPBE": 0.16}, "in r²SCAN": {"parts": [{"part": "Cu vacancy", "site's depth under the top": 0.4}, {"part": "Cu on Al's site", "site's depth under the top": 1.3}], "the parts' distances from each other, from an antisite's lattice site": [3.93], "its vibrations' entropy over form 1's, in k": 1.8, "its share of these defects at 300 °C": 0.16}}, {"form": 4, "energy, eV": {"r²SCAN": 0.16, "PBEsol": 0.09, "RPBE": 0.07}, "in r²SCAN": {"parts": [{"part": "Al vacancy", "site's depth under the top": 0.0}, {"part": "Al on Cu's site", "site's depth under the top": 0.4}, {"part": "Cu on Al's site", "site's depth under the top": 0.2}], "the parts' distances from each other, from an antisite's lattice site": [2.43, 3.07, 2.53], "other atoms far off any site, with that distance": [["Al", 0.76]], "its vibrations' entropy over form 1's, in k": 0.4, "its share of these defects at 300 °C": 0.02}}, {"form": 5, "energy, eV": {"r²SCAN": 0.23, "PBEsol": 0.22, "RPBE": 0.11}, "in r²SCAN": {"parts": [{"part": "Al vacancy", "site's depth under the top": 0.0}], "its vibrations' entropy over form 1's, in k": -0.7}}, {"form": 6, "energy, eV": {"r²SCAN": 0.51, "PBEsol": 0.54, "RPBE": 0.48}, "in r²SCAN": {"parts": [{"part": "Al vacancy", "site's depth under the top": 1.3}]}}], "hops, with energies likewise": [{"hop": 1, "from form": 6, "to form": 5, "moves": ["Al goes 2.52 Å, from Al's site to Al's site"], "saddle, eV": {"r²SCAN": 0.63, "PBEsol": 0.64, "RPBE": 0.54}, "r²SCAN Vineyard prefactor from form 1, THz": 7.6}, {"hop": 2, "from form": 5, "to form": 6, "moves": ["Al goes 2.64 Å, from Al's site to Al's site"], "saddle, eV": {"r²SCAN": 0.71, "PBEsol": 0.69, "RPBE": 0.58}, "r²SCAN Vineyard prefactor from form 1, THz": 51.0}], "directions": {"along [-1-11]": {"note": "In r²SCAN the lowest routes run no nearer than 76° to this direction, and count by their component. To go straight that way takes a higher hop.", "the hops in one period of r²SCAN's route, each in some orientation and sense": [2, 1], "limiting hop": {"r²SCAN": 2, "PBEsol": 2, "RPBE": 2}, "migration barrier, eV": {"r²SCAN": 0.71, "PBEsol": 0.69, "RPBE": 0.58, "spread": "0.13 eV, or 19% of their mean size"}, "form 1 isn't on this route, whose barrier from its own lowest form is, in eV": {"r²SCAN": 0.48, "PBEsol": 0.47, "RPBE": 0.47}, "rates": {"r²SCAN unstable mode, i THz": 2.8, "r²SCAN Vineyard prefactor from form 1, in the fixed cell, THz": 51.0, "log10 of the passages over one such saddle each way, per second, over the number of defects in the lowest form": {"100 °C": {"r²SCAN": 4.1, "PBEsol": 4.4, "RPBE": 5.8, "spread": 1.7}, "300 °C": {"r²SCAN": 7.5, "PBEsol": 7.7, "RPBE": 8.6, "spread": 1.1}, "400 °C": {"r²SCAN": 8.4, "PBEsol": 8.6, "RPBE": 9.3, "spread": 0.9}}}, "log10 of the defect's own diffusion coefficient at 300 °C, in cm²/s": {"r²SCAN": -9.1, "PBEsol": -9.3, "RPBE": -8.2}, "limiting saddle, in r²SCAN": {"moving atoms": [{"element": "Al", "off the straight line": 0.35, "neighbours": {"Cu": "1 at 2.61, 1 at 2.65, 1 at 2.95, 1 at 3.23", "Al": "1 at 2.62, 2 at 2.69"}, "Bader charge": 0.49}], "structure": {"elements, in order": "Al36Cu18Al29Cu12", "positions": [[9.3908, -6.6835, 6.5], [4.3601, 4.6179, 7.1804], [4.3601, 2.1927, 8.3741], [9.2307, -5.4262, 9.0546], [4.3648, 4.6215, 10.2482], [8.0543, -7.7274, 10.9287], [5.6967, -1.9535, 6.5], [8.0543, -0.1122, 7.1804], [8.0543, -2.5374, 8.3741], [5.5366, -0.6962, 9.0546], [8.059, -0.1086, 10.2482], [4.3602, -2.9974, 10.9287], [6.8778, 2.7766, 6.5], [9.2354, 4.6179, 7.1804], [9.2354, 2.1927, 8.3741], [6.7177, 4.0339, 9.0546], [9.2401, 4.6215, 10.2482], [5.5413, 1.7327, 10.9287], [8.0589, 7.5067, 6.5], [3.179, -0.1122, 7.1804], [3.179, -2.5374, 8.3741], [0.6613, -0.6962, 9.0546], [3.1837, -0.1086, 10.2482], [6.7224, 6.4628, 10.9287], [10.572, -1.9535, 6.5], [12.9296, -0.1122, 7.1804], [5.5412, 6.9228, 8.3741], [10.4119, -0.6962, 9.0546], [12.9343, -0.1086, 10.2482], [9.2355, -2.9974, 10.9287], [11.7531, 2.7766, 6.5], [6.8731, -4.8422, 7.1804], [6.8731, -7.2674, 8.3741], [4.3554, -5.4262, 9.0546], [6.8778, -4.8386, 10.2482], [10.4166, 1.7327, 10.9287], [0.7414, 0.579, 6.8402], [1.9225, 1.5015, 8.7143], [3.1036, 2.4239, 10.5885], [4.4356, -4.1511, 6.8402], [5.6167, -3.2286, 8.7143], [6.7978, -2.3062, 10.5885], [5.6167, 0.579, 6.8402], [6.7978, 1.5015, 8.7143], [7.9789, 2.4239, 10.5885], [6.7978, 5.3091, 6.8402], [7.9789, 6.2316, 8.7143], [1.9225, -2.3062, 10.5885], [9.3109, -4.1511, 6.8402], [10.492, -3.2286, 8.7143], [11.6731, -2.3062, 10.5885], [10.492, 0.579, 6.8402], [11.6731, 1.5015, 8.7143], [5.6166, -7.0362, 10.5885], [9.3007, -5.4255, 12.1888], [3.1798, 1.072, 12.6185], [8.1513, -7.6974, 13.7609], [4.445, -0.534, 14.809], [5.5903, -0.7135, 12.1756], [6.9115, -3.6515, 12.6394], [4.4116, -3.0507, 13.7479], [8.0121, 2.4348, 14.9579], [8.1484, -5.1539, 14.8086], [6.7805, 4.0494, 12.211], [8.0991, 1.0758, 12.6411], [5.6232, 1.6734, 13.7152], [1.8434, -2.3733, 14.9676], [9.2875, -0.4158, 14.8368], [0.7179, -0.7021, 12.1728], [9.0664, 5.8552, 12.6266], [5.3274, 6.7935, 14.8961], [3.1917, 2.3325, 15.009], [10.3615, 4.2751, 14.8042], [10.516, -0.7035, 12.2115], [11.8092, -3.6372, 12.6362], [9.3919, -2.9184, 13.8366], [5.7028, -7.2346, 15.0293], [5.6121, 4.1196, 14.8321], [4.3965, -5.433, 12.1905], [12.9374, 1.0475, 12.6263], [10.5385, 1.727, 13.8029], [6.8208, -2.4447, 15.0189], [14.2374, -0.4467, 14.7885], [4.3221, 3.3569, 12.5994], [10.6498, -4.7445, 14.5762], [8.0097, -1.3622, 12.6127], [6.9147, -0.0391, 14.6451], [9.1903, 3.3806, 12.615], [7.9184, 4.9018, 14.5658], [3.1237, -1.3747, 12.6145], [2.0749, 0.0108, 14.6513], [12.9705, -1.421, 12.6165], [11.7857, -0.2081, 14.572], [6.8173, -6.09, 12.6066], [5.7085, -4.8189, 14.6358]]}}}, "across [-1-11]": {"note": "In r²SCAN the lowest routes run no nearer than 14° to this direction, and count by their component. To go straight that way takes a higher hop.", "the hops in one period of r²SCAN's route, each in some orientation and sense": [2, 1], "limiting hop": {"r²SCAN": 2, "PBEsol": 2, "RPBE": 2}, "energies and rates": "the same as along [-1-11]", "log10 of the defect's own diffusion coefficient at 300 °C, in cm²/s": {"r²SCAN": -7.9, "PBEsol": -8.1, "RPBE": -7.0}}}, "for reference, copper's vacancy on (111), calculated alike": {"migration barrier, eV": {"r²SCAN": 0.74, "PBEsol": 0.75, "RPBE": 0.63}, "activation energy, with its formation, eV": {"r²SCAN": 1.61, "PBEsol": 1.68, "RPBE": 1.35}}, "doubts": ["Some of these results are doubtful; see the notes after them."], "notes_on_the_results": {"doubts": ["In r²SCAN the Al vacancy on (101) forms for under 0.15 eV, so in equilibrium this face wouldn't stay in this form."]}, "run_times": ["r²SCAN relaxation of the crystal, and its stresses in each functional, in the DFT code (6 atoms): 61 s on 16 vCPUs (AMD EPYC).", "r²SCAN relaxation of the clean face in the DFT code (16 atoms): 10 s on 16 vCPUs (AMD EPYC).", "r²SCAN relaxation, 9 runs (95 to 96 atoms): 10 to 14 s each on one H100.", "r²SCAN single point, with a search for lower electronic states, in the DFT code, 9 runs (95 to 96 atoms): 23 to 45 s each on one H100.", "PBEsol single point, with a search for lower electronic states, in the DFT code, 9 runs (95 to 96 atoms): 15 to 18 s each on one H100.", "RPBE single point, with a search for lower electronic states, in the DFT code, 9 runs (95 to 96 atoms): 14 to 23 s each on one H100.", "r²SCAN vibrations in the DFT code (96 atoms): 72 s on one H100.", "search for forms and paths on a learned potential (95 atoms): 773 s on 16 vCPUs (Intel Xeon).", "r²SCAN single points on proposed structures in the DFT code, 4 runs (95 atoms): 15 to 19 s each on one H100.", "r²SCAN climbing-image elastic band in the DFT code, 3 runs (95 atoms): 27 to 32 s each on one H100.", "r²SCAN vibrations, for some of the atoms, in the DFT code, 6 runs (95 atoms): 108 to 130 s each on one H100."]}